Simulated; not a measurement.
{"fragment": "AlF", "formula": "AlF", "face": "NiAl(110)", "about": "Part of a network of reactions for the thermal atomic layer deposition of NiAl on itself. The slab was cut from the crystal at rev-vdW-DF2's lattice (a = 2.881 Å), and is 6.2 Å thick, with its lowest 50% of atoms held and Al and Ni outermost. In rev-vdW-DF2 it had the lowest surface energy of 8 endings of 5 low-index faces that aren't polar, each in its smallest cell, at chemical potentials midway between those of the film's equilibria with its two neighbouring solids. In rev-vdW-DF2's tests of this slab with Cl, CO and an adatom, a finer k-mesh than the energies' moved an energy of adsorption by up to 0.02 eV (1.2%), a wider cell (where the site was the same) by 0.01 eV (1.1%), and more held layers by 0.04 eV (2.9%), where the percentages are of those energies' mean size.", "method": "Plane-wave PAW DFT. rev-vdW-DF2 made the structures and vibrations, from starts that learned potentials proposed, and r²SCAN+rVV10, optB88-vdW and RPBE are single points on those structures. optB88-vdW is close kin to rev-vdW-DF2, so their agreement shows little, and RPBE has no dispersion, so it binds large fragments too weakly. A star marks what is adsorbed. Each fragment is alone in its cell on a clean face, where a film that grows is crowded and rough. Energies are electronic, with no zero-point energy unless they say so. The slab is Al32Ni32, with its lowest 32 atoms held, in a cell of 0.94 nm² by 22.5 Å, with a dipole correction. Its k-mesh is 2×2 shifted for structures and 3×3 for energies, which are extrapolated from a Gaussian smearing of 0.2 eV. Each energy had a search for lower electronic states. rev-vdW-DF2's also tested for a magnet, and the other methods have spin only where it found one. Free molecules and solids were relaxed in rev-vdW-DF2 too, in cells and meshes of their own, and each method has one cutoff for them and the slab. Atoms count as bonded within 1.22 times the sum of their covalent radii plus 0.1 Å, and hollows of different stacking aren't told apart. Wavenumbers are with the slab held still, so by the reduced mass the stretch of a bond to one of its atoms is too low, by up to about half where that atom is much the lighter.", "search": "The learned potential PET-MAD relaxed 40 starts, which were made by docking it at random sites. It then tried 16 changes to the lowest. Another learned potential relaxed 48 more starts. DFT relaxed 2 of the proposed structures.", "known_errors": ["Against 9 binding energies of H, O and small molecules on Ru, Rh and Ir, derived from measurements, the mean absolute error was 0.33 eV (29% of the mean size) in rev-vdW-DF2, 0.49 (43%) in r²SCAN+rVV10, 0.33 (29%) in optB88-vdW and 0.29 (25%) in RPBE. In rev-vdW-DF2, all of them were too strong. RPBE's error is mostly that of NH₃ and two alkanes, which it binds too weakly or not at all. In rev-vdW-DF2, 7 differences between them of over 0.2 eV (0.61 on average) were 25% off, and 100% had the right sign. So rev-vdW-DF2 missed our pass mark (0.2 eV and 25%, with differences under 50% off and 85% right in sign). Trends between faces are barely tested. No measured case had a halogen, a precursor or a large ligand, or was on Mo or a compound.", "In all 26 whole reactions that were checked against tabulated enthalpies (of metal halides, carbonyls and RuO₄), all four methods put the way from the gaseous precursor to the film too far uphill, by a mean 1.6 to 1.9 eV a molecule (47% to 57% of the mean size). Their spread doesn't show this error, and how it's shared among the steps is unknown.", "A random 75 early fragments were searched again, about three times as hard and from another seed. In rev-vdW-DF2 that found a state over 0.1 eV lower (3% of a mean formation energy) in 6 of them, by at most 0.8 eV. The larger ones among them had had about 50 to 65 starts on PET-MAD, where later ones have 112."], "adsorption_energy_eV": {"reaction": "AlF(g) → AlF*", "rev-vdW-DF2": -2.16, "r²SCAN+rVV10": -2.72, "optB88-vdW": -2.09, "RPBE": -1.91, "range": "0.81 eV, 36% of their mean size (0.63 eV without RPBE)", "signs": "agree"}, "formation_energy_eV": {"reaction": "Al(solid) + HF(g) → AlF* + 0.5 H2(g)", "rev-vdW-DF2": -2.11, "r²SCAN+rVV10": -2.26, "optB88-vdW": -2.24, "RPBE": -1.86, "range": "0.40 eV, 19% of their mean size (0.15 eV without RPBE)", "signs": "agree"}, "desorption": {"about": "Whole, by detailed balance with an ideal gas, assuming that every collision sticks with no barrier, on 15 sites a nm². It may react sooner. The adsorbate's atoms vibrate harmonically on a rigid slab, with imaginary modes and those under 50 cm⁻¹ raised to that, which understates the entropy of what is loosely bound.", "°C": [200, 300, 400], "rev-vdW-DF2_zero_point_change_on_adsorbing_eV": 0.05, "free_energy_of_adsorption_at_10_Pa_eV": {"rev-vdW-DF2": [-1.0, -0.77, -0.54], "r²SCAN+rVV10": [-1.55, -1.32, -1.09], "optB88-vdW": [-0.92, -0.69, -0.46], "RPBE": [-0.75, -0.52, -0.29]}, "log10_rate_constant_per_s": {"rev-vdW-DF2": [-6.6, -2.7, 0.0], "r²SCAN+rVV10": [-12.5, -7.6, -4.2], "optB88-vdW": [-5.8, -2.1, 0.5], "RPBE": [-3.9, -0.5, 1.8], "range": [8.6, 7.1, 6.0], "range_without_RPBE": [6.7, 5.5, 4.7]}}, "in_rev-vdW-DF2": {"bonded": "Al to 2 Al and 2 Ni", "bonds_to_the_slab_Å": {"Al1–Ni(s)": [2.35, 2.35], "Al1–Al(s)": [2.79, 2.79]}, "own_bonds_Å": {"Al1–F2": 1.66}, "bader_charge_e": 0.69, "bader_charges_e": {"Al1": 1.56, "F2": -0.88}, "work_function_eV": {"clean": 4.89, "with_it": 5.3}, "d_band_centre_of_the_bonded_atoms_when_clean_eV": -1.53, "largest_move_of_a_slab_atom_Å": 0.11, "wavenumbers_cm-1": "69 81 160 168 228 827", "structure_Å": "Al1 0.00 0.00 1.76; F2 0.00 0.00 3.42; Al(s) -1.74 1.23 -0.05; Al(s) 1.74 -1.23 -0.05; Ni(s) 0.82 1.16 -0.11; Ni(s) -0.82 -1.16 -0.11"}, "run_times": ["a search for a fragment's poses with the learned potential PET-MAD (66 atoms): 137 s on 16 vCPUs (AMD EPYC).", "relaxations with a learned potential, and not DFT (66 atoms): 12 s on one shared H100.", "rev-vdW-DF2 relaxation of a slab, 3 runs (64 to 66 atoms): 23 to 86 s each on 16 vCPUs (AMD EPYC).", "rev-vdW-DF2 single point on a slab, with a search for lower electronic states, 3 runs (64 to 66 atoms): 11 to 186 s each on 16 vCPUs (AMD EPYC).", "r²SCAN+rVV10 single point on a slab, with a search for lower electronic states, 2 runs (64 to 66 atoms): 71 to 99 s each on 16 vCPUs (AMD EPYC).", "optB88-vdW single point on a slab, with a search for lower electronic states, 2 runs (64 to 66 atoms): 18 to 34 s each on 16 vCPUs (AMD EPYC).", "RPBE single point on a slab, with a search for lower electronic states, 2 runs (64 to 66 atoms): 17 to 32 s each on 16 vCPUs (AMD EPYC).", "rev-vdW-DF2 force constants of an adsorbate by finite differences in the DFT code (66 atoms): 185 s on 16 vCPUs (AMD EPYC)."]}